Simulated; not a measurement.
{"formula": "BaSrCdAs2", "space_group": "Cmc2_1", "property": "effective masses", "method": {"name": "r²SCAN+rVV10 without spin–orbit coupling or phonons, as the bare bands' conductivity masses, averaged over each edge's carriers at 300 K", "program": "The DFT code and BoltzTraP2 26.3.1", "known_error": "In our tests against HSE06 with spin–orbit coupling, r²SCAN's mean masses were 8% off for the electrons of 12 semiconductors and 13% off for the holes of nine, which were mostly too light."}, "notes": ["A carrier's mass is the harmonic mean over directions.", "The distance to the next band is the least at one k-point, among the states within 0.1 eV of the edge."], "caution": "The crystal's structure or ground state is in some doubt; see the notes after the results.", "values": {"electron_mass_mₑ": 0.18, "electron_masses_by_direction_mₑ": {"along c": 0.15, "along b": 0.17, "along a": 0.22}, "electron_density_of_states_mass_mₑ": 0.17, "effective_density_of_conduction_states_at_300_K_per_cm3": 1.7e+18, "conduction_bottom_at": "Γ", "distance_to_the_next_conduction_band_eV": 0.51, "hole_mass_mₑ": 0.46, "hole_masses_by_direction_mₑ": {"along a": 0.25, "along b": 0.62, "along c": 1.1}, "hole_density_of_states_mass_mₑ": 0.52, "effective_density_of_valence_states_at_300_K_per_cm3": 9.4e+18, "valence_top_at": "Γ", "distance_to_the_next_valence_band_eV": 0.04}, "structure": {"cell": {"a": 4.53, "b": 17.587, "c": 7.545}, "sites": [["Ba", "4a", 0, 0.2022, 0], ["Sr", "4a", 0, 0.0304, 0.3249], ["Cd", "4a", 0, 0.4063, 0.1664], ["As", "4a", 0, 0.1684, 0.5716], ["As", "4a", 0, 0.441, 0.5331]], "relaxed_in": "r²SCAN+rVV10", "starting_structure": "a calculated one, made by putting other elements into a structure from the Materials Project or the Crystallography Open Database and relaxing it with the learned potential PET-OMat"}, "ground_state": {"method": "r²SCAN+rVV10", "program": "dft", "energy_above_hull_meV_per_atom": 0, "magnetic_order": "none"}, "notes_on_the_results": {"notes": ["The remaining notes are on the crystal's structure and ground state.", "At its size, the gap in r²SCAN+rVV10 is typically 20 to 40% too narrow, by our tests, and can be under half the real one."]}, "run_times": {"this_property": ["r²SCAN+rVV10 single point with band energies, 6 runs (10 atoms, 80 k-points): from 12 s (bands at 40 k-points) to 34 s (bands at 174 k-points) on 16 vCPUs (AMD EPYC), summing to 2.4 min.", "BoltzTraP2, band interpolation and Boltzmann transport (10 atoms, 6 bands, 389 irreducible k-points): 10 s on 4 vCPUs (Intel Xeon).", "Together these used 39 vCPU-minutes."]}}